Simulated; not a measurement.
{"formula": "Pt2TiSn", "space_group": "Cmcm", "property": "Mössbauer parameters", "of": {"nucleus": "119Sn"}, "method": {"name": "r²SCAN", "program": "dft", "known_error": "In our tests its isomer shifts missed 27 measured ones by 0.12 mm/s on average, and its splittings were typically a quarter off, and too large for tin(II)."}, "notes": ["The parameters are for atoms at rest. Velocities are for the γ ray of 23.87 keV. The splitting has the sign of eQVzz, for the excited level's tabulated quadrupole moment Q of −132 mb (Stone, IAEA, INDC(NDS)-0833, 2021).", "The isomer shift is against CaSnO₃ or SnO₂, from the density at the nucleus by a straight line that is fitted to the measured shifts of 27 sites. How well it ranks similar crystals hasn't been tested.", "Spin–orbit coupling is left out, which can move the gradients at and beside Pt and Sn. In our tests it moved some heavy elements' by next to nothing, and Bi's in Bi₂Se₃ by over half.", "Where the asymmetry is near 1, the signs and Vzz's axis say little."], "structure": {"cell": {"a": 3.201, "b": 12.894, "c": 6.794}, "sites": [["Pt", "8f", 0, 0.1047, 0.0389], ["Ti", "4c", 0, 0.4745, 0.25], ["Sn", "4c", 0, 0.7452, 0.25]], "relaxed_in": "r²SCAN", "starting_structure": "a calculated one from the Alexandria database"}, "values": {"sites": {"Sn": {"isomer_shift_mm_per_s": 1.77, "quadrupole_splitting_mm_per_s": -1.09, "Vzz_1e21_V_per_m2": 11.6, "asymmetry": 0.91, "Vzz_axis": "along a"}}}, "ground_state": {"method": "r²SCAN", "program": "dft", "energy_above_hull_meV_per_atom": 109, "magnetic_order": "none"}, "notes_on_the_results": {"notes": ["By Löwdin's projections, Sn's valence shell holds 1.49 s and 2.79 p electrons, of which the p orbital along the axis of Vzz holds 0.80 electrons, and the two across it 0.99 each on average. These counts move charge from anions to cations, so they compare only between sites with like neighbours, and to about 0.03 electron. In our tests an imbalance of under 0.2 electron followed the gradient poorly. In a few test crystals an s electron was worth about +3.6 mm/s of shift, and a p electron −0.4."]}, "run_times": {"this_property": ["r²SCAN single point with electric field gradients, 2 runs (8 atoms): 17 s (1,536 k-points) and 47 s (3,000 k-points) on 16 vCPUs.", "r²SCAN single point (8 atoms, 600 k-points): 62 s on 4 vCPUs (Intel Xeon).", "Together these used 21 vCPU-minutes."]}}